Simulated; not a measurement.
{"formula": "SrPd5Ag7", "space_group": "Imm2", "property": "Bader charges", "method": {"name": "r²SCAN, with Bader's analysis of the density", "program": "our DFT code", "known_error": "In our tests on over 100 crystals, our DFT code's and VASP's mean charges of an element differed by 0.01 e in the median, and by about 0.3 e at most, in perchlorates, where our DFT code's match a calculation with all the electrons."}, "notes": ["Sites are numbered by element in the order of the structure's list, and are given only where an element's atoms differ by 0.05 e or more.", "A Bader charge is not an oxidation state: in a salt it's usually smaller, and in an alloy it also counts how the atoms share the space.", "Our own script averages the atoms' charges, and gives any maximum of the density on a bond between two like atoms of a non-metal or metalloid to those atoms.", "Electrons between the atoms, as in an electride, count as an atom's unless the density has a maximum there."], "structure": {"cell": {"a": 5.406, "b": 9.332, "c": 9.316}, "sites": [["Sr", "2a", 0, 0, 0], ["Pd", "2b", 0, 0.5, 0.2837], ["Pd", "8e", 0.2497, 0.2488, 0.7584], ["Ag", "2a", 0, 0, 0.3546], ["Ag", "2a", 0, 0, 0.6564], ["Ag", "2b", 0, 0.5, 0.7317], ["Ag", "4d", 0, 0.2817, 0.5076], ["Ag", "4d", 0, 0.3515, 0.0102]], "relaxed_in": "r²SCAN", "starting_structure": "a calculated one from the Alexandria database"}, "values": {"mean_charges_e": {"Sr": 1.46, "Pd": -0.31, "Ag": 0.01}, "charges_of_unlike_sites_e": {"Ag1": 0.06, "Ag2": 0.07, "Ag3": -0.07, "Ag4": -0.05, "Ag5": 0.06}, "mean_basin_volumes_Å3": {"Sr": 18.3, "Pd": 17.9, "Ag": 18.2}}, "ground_state": {"method": "r²SCAN", "program": "our DFT code", "energy_above_hull_meV_per_atom": 23, "magnetic_order": "none"}, "run_times": {"this_property": ["Our DFT code, r²SCAN single point with Bader charges (13 atoms, 384 k-points): 24 s on 16 vCPUs (AMD EPYC)."]}}